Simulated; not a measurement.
{"material": "amorphous SiO₂/largely crystalline HfO₂ with an oxide layer of 50% Ba and 50% Ga", "family": "dipole layers between amorphous silica and largely crystalline hafnia", "design": {"dopant": "Ga", "codopant": "Ba", "share": 50}, "added_cations_1e14_per_cm2": {"Ba": 3.63, "Ga": 3.63}, "method": "Learned potentials made this structure. NEP89 quenched the two films, and PET-MAD relaxed them, and then, with every mass set to 25 u, melted the middle of the stack at 5000 K, held it at 3200 K for 4.5 ps, cooled it to 1400 K in 9 ps and then to 100 K, and relaxed it. r²SCAN at 500 eV (PAW, Γ point, dipole correction) then relaxed it for up to 12 steps, towards 0.12 eV/Å. Atoms tagged 0 stayed where the potentials put them, and those tagged 2 moved as one body. The undoped stacks' and crystalline oxides' values were calculated beforehand in the DFT code, with the same PAW files. A threshold shift is the vacuum step of a blank, which is the same stack with a layer of HfO₂, less this stack's.", "check_against_measurements": "This method missed its check: for six elements, differences between mean shifts were 0.32 V off, where 0.25 was allowed and predicting no change gives 0.44. That supports a large change's direction, and not its size. The other quantities are unchecked. No measured shift was compared for Ba. No measured shift was compared for Ga.", "limits": "There is no silicon channel, gate metal or fixed charge, and the layer was put at the interface by hand. The potentials have no explicit long-range electrostatics. PET-MAD's energies favour large dipoles more than r²SCAN's do, so it probably exaggerates differences between layers. The slab's free faces can set its gap. The melt's height is fixed by an assumed volume for each oxide, which the added thickness mostly repeats.", "note": "This is one small glass. Its step scatters from glass to glass by 0.6 to 1.2 V, depending on the layer, so only the mean of many is a prediction. A state's shares are as the DFT code divides it among the atoms, and another division would give other shares.", "zero_of_the_shifts": "The blank only adds HfO₂ to HfO₂, which should shift nothing, yet its vacuum step lies 0.26 ± 0.05 V from that of the stack with no layer, for an unknown cause. So the zero of these shifts is unsure by about that much, and those from the blank were mostly more negative than the measured ones.", "threshold_shift_of_all_cells_V": {"mean": -0.695, "standard_error": 0.082, "cells": 128, "mean_from_the_stack_with_no_layer": -0.43}, "r2SCAN": {"vacuum_step_hafnia_less_silica_eV": -0.814, "slab_gap_eV": 4.075, "highest_filled_state_shares": {"O": 0.94, "Si": 0.0, "Hf": 0.06, "Ba": 0.0, "Ga": 0.0}, "lowest_empty_state_shares": {"O": 0.54, "Si": 0.03, "Hf": 0.28, "Ba": 0.04, "Ga": 0.12}, "threshold_shift_V": -0.357, "largest_force_left_eV_per_angstrom": 0.604, "dopants": {"Ba": {"effective_coordination_number": 5.11, "oxygen_bond_angstrom": 2.733, "share_of_its_oxygens_on_Si": 0.28, "share_of_its_oxygens_on_Hf": 0.83}, "Ga": {"effective_coordination_number": 3.93, "oxygen_bond_angstrom": 1.866, "share_of_its_oxygens_on_Si": 0.36, "share_of_its_oxygens_on_Hf": 0.71}}, "Si_O_Si_bridges": 43, "oxygens_on_one_Si": 10, "O_O_bonds": 0}, "structure_from_the_learned_potentials": {"cell_angstrom": [10.5, 10.5, 29.0], "elements": "O O O O O Si Si O O O O O O O Si O O Si O O O Si Si Si Si O O Si O O O Si O Si O O O O O O O Si O O O Si O Si O O Si Si O O Si O Si O O Si Si O O O Si O Si O O Si O Si Hf Hf Hf Hf Hf O O O O Hf O O Hf O Hf Hf Hf O O O O Hf O Hf O O O O O O O O O O O O O O O Hf Hf O Hf O Hf O O O Hf O Hf O O O O Hf O Hf O Hf Hf Hf O O O O O O O O O Hf O O O Ba O Ga Ga Ba Ga O O O O Ba Ba Ga O O", "tags": "111011110011111000011110100010110000011011011000010000010010110001100001212121212122212122111222111222212211211212212212111122111111212212212211111111111111111111", "positions_angstrom": [[4.375, 8.984, 11.912], [2.67, 7.616, 10.516], [2.172, 4.439, 10.007], [6.349, 4.383, 5.755], [7.001, 8.919, 9.359], [3.803, 7.481, 11.763], [2.685, 3.035, 10.692], [5.076, 6.462, 11.443], [3.03, 7.819, 6.107], [0.044, 4.913, 8.485], [10.435, 0.374, 9.815], [8.371, 3.809, 14.639], [8.228, 9.961, 11.656], [5.854, 2.752, 13.249], [4.786, 10.114, 13.023], [4.617, 9.996, 6.276], [5.6, 1.878, 5.761], [1.66, 4.864, 8.542], [2.139, 3.711, 7.509], [3.034, 7.003, 13.074], [7.6, 7.389, 11.422], [9.873, 3.548, 13.947], [2.489, 8.874, 9.452], [7.954, 4.515, 6.019], [6.571, 6.24, 10.859], [3.749, 8.804, 8.456], [10.024, 2.492, 7.441], [2.183, 3.877, 5.888], [3.581, 2.183, 9.625], [4.959, 3.397, 7.834], [0.553, 10.352, 12.314], [8.524, 3.745, 11.348], [3.728, 3.622, 5.459], [8.817, 10.15, 6.155], [9.662, 0.844, 5.424], [1.021, 2.878, 5.293], [1.15, 9.013, 8.454], [7.962, 2.304, 11.962], [6.473, 6.379, 9.243], [2.187, 6.271, 7.946], [7.315, 4.835, 11.274], [6.344, 1.985, 11.829], [5.723, 0.973, 8.234], [9.492, 8.44, 9.92], [2.395, 10.201, 10.374], [6.803, 7.678, 8.306], [1.872, 5.429, 5.48], [10.202, 9.527, 8.938], [5.679, 7.827, 7.137], [5.828, 0.505, 12.067], [5.149, 3.364, 6.207], [10.038, 2.383, 5.813], [9.385, 9.998, 7.656], [8.171, 4.303, 7.635], [5.798, 0.552, 6.652], [5.987, 2.541, 10.341], [9.48, 3.697, 8.383], [8.848, 3.365, 5.273], [9.676, 4.224, 12.412], [4.233, 8.568, 6.942], [8.034, 8.759, 10.639], [9.097, 3.34, 9.903], [7.244, 10.468, 6.272], [8.555, 5.945, 5.503], [9.135, 7.288, 6.222], [3.467, 3.457, 12.018], [5.069, 2.26, 9.006], [8.223, 7.359, 7.581], [0.26, 7.228, 6.4], [1.817, 6.752, 6.435], [8.934, 8.699, 5.42], [1.099, 0.504, 10.954], [0.903, 1.357, 23.291], [6.297, 4.752, 19.859], [3.498, 3.107, 22.206], [0.845, 5.215, 16.602], [8.746, 6.607, 22.183], [3.366, 3.016, 20.149], [2.381, 4.856, 21.91], [7.853, 8.474, 18.465], [7.626, 4.858, 21.898], [0.828, 0.485, 20.024], [4.868, 3.111, 23.679], [7.31, 10.101, 23.716], [6.162, 1.355, 23.302], [9.363, 10.176, 20.052], [3.498, 6.609, 22.203], [4.648, 3.706, 16.696], [8.744, 10.107, 22.182], [2.055, 3.104, 23.727], [9.927, 9.183, 17.02], [1.053, 9.09, 19.341], [6.227, 2.732, 19.687], [6.163, 4.857, 23.299], [10.113, 3.106, 23.658], [0.907, 4.854, 23.293], [3.222, 10.324, 20.039], [5.712, 5.293, 15.951], [8.863, 3.211, 20.073], [4.908, 1.363, 21.721], [4.908, 8.357, 21.719], [7.312, 6.607, 23.714], [2.053, 6.607, 23.72], [2.585, 8.866, 17.17], [7.627, 8.356, 21.895], [10.155, 1.36, 21.701], [4.177, 1.932, 17.678], [7.577, 5.048, 18.357], [10.156, 8.361, 21.703], [0.981, 4.415, 18.868], [6.602, 2.919, 16.386], [6.164, 8.354, 23.298], [7.656, 4.977, 16.327], [7.311, 3.108, 23.716], [0.907, 8.358, 23.29], [3.038, 6.634, 20.008], [3.496, 10.11, 22.202], [4.867, 10.11, 23.674], [9.552, 9.02, 14.186], [2.052, 10.108, 23.723], [3.023, 8.492, 19.142], [6.331, 6.63, 20.361], [4.768, 1.454, 19.545], [4.822, 8.207, 18.394], [10.114, 6.608, 23.657], [4.867, 6.608, 23.679], [1.114, 6.932, 15.508], [6.296, 8.451, 19.637], [9.1, 6.56, 20.112], [2.866, 4.749, 19.274], [0.685, 1.356, 18.417], [9.574, 4.792, 19.225], [8.744, 3.108, 22.183], [9.668, 8.258, 19.223], [2.38, 1.359, 21.908], [10.155, 4.855, 21.705], [4.785, 4.753, 18.568], [2.382, 8.361, 21.909], [4.906, 4.862, 21.72], [0.282, 6.813, 18.01], [10.111, 10.113, 23.656], [7.626, 1.356, 21.904], [5.293, 9.406, 14.344], [9.226, 0.234, 13.214], [9.582, 4.382, 17.134], [6.104, 10.474, 19.567], [7.839, 0.767, 14.576], [0.556, 7.062, 12.911], [2.761, 4.775, 17.117], [7.098, 2.369, 14.701], [3.94, 2.51, 13.458], [4.32, 7.443, 15.447], [0.96, 8.158, 16.847], [1.429, 2.087, 11.072], [3.61, 3.032, 15.144], [10.207, 1.988, 13.868], [8.215, 6.777, 15.74], [8.127, 1.314, 18.348], [2.185, 1.033, 16.168], [8.906, 8.386, 15.72], [0.479, 4.41, 14.75], [3.601, 0.707, 13.427]]}, "structure_after_r2SCAN": {"cell_angstrom": [10.5, 10.5, 29.0], "elements": "O O O O O Si Si O O O O O O O Si O O Si O O O Si Si Si Si O O Si O O O Si O Si O O O O O O O Si O O O Si O Si O O Si Si O O Si O Si O O Si Si O O O Si O Si O O Si O Si Hf Hf Hf Hf Hf O O O O Hf O O Hf O Hf Hf Hf O O O O Hf O Hf O O O O O O O O O O O O O O O Hf Hf O Hf O Hf O O O Hf O Hf O O O O Hf O Hf O Hf Hf Hf O O O O O O O O O Hf O O O Ba O Ga Ga Ba Ga O O O O Ba Ba Ga O O", "tags": "111011110011111000011110100010110000011011011000010000010010110001100001212121212122212122111222111222212211211212212212111122111111212212212211111111111111111111", "positions_angstrom": [[4.415, 8.915, 12.204], [2.693, 7.694, 10.532], [2.211, 4.455, 9.992], [6.349, 4.383, 5.755], [6.996, 8.952, 9.307], [3.715, 7.481, 11.847], [2.643, 2.99, 10.595], [4.981, 6.476, 11.473], [3.03, 7.819, 6.107], [0.044, 4.913, 8.485], [10.395, 0.376, 9.794], [8.027, 4.014, 14.42], [8.195, 10.066, 11.521], [5.688, 2.8, 13.157], [5.058, 10.087, 13.129], [4.617, 9.996, 6.276], [5.6, 1.878, 5.761], [1.66, 4.864, 8.542], [2.139, 3.711, 7.509], [2.802, 7.028, 13.061], [7.507, 7.465, 11.414], [9.578, 3.749, 13.872], [2.489, 8.913, 9.453], [7.954, 4.515, 6.019], [6.471, 6.299, 10.874], [3.749, 8.804, 8.456], [10.024, 2.492, 7.441], [2.183, 3.877, 5.888], [3.486, 2.123, 9.493], [4.959, 3.397, 7.834], [0.484, 10.541, 12.334], [8.401, 3.8, 11.271], [3.728, 3.622, 5.459], [8.817, 10.15, 6.155], [9.662, 0.844, 5.424], [1.021, 2.878, 5.293], [1.15, 9.013, 8.454], [7.845, 2.365, 11.908], [6.407, 6.424, 9.257], [2.187, 6.271, 7.946], [7.193, 4.874, 11.217], [6.22, 2.043, 11.784], [5.723, 0.973, 8.234], [9.484, 8.436, 9.926], [2.352, 10.23, 10.403], [6.803, 7.678, 8.306], [1.872, 5.429, 5.48], [10.202, 9.527, 8.938], [5.679, 7.827, 7.137], [5.839, 0.509, 12.006], [5.149, 3.364, 6.207], [10.038, 2.383, 5.813], [9.385, 9.998, 7.656], [8.171, 4.303, 7.635], [5.798, 0.552, 6.652], [5.877, 2.572, 10.3], [9.48, 3.697, 8.383], [8.848, 3.365, 5.273], [9.538, 4.326, 12.302], [4.233, 8.568, 6.942], [8.005, 8.8, 10.595], [9.032, 3.332, 9.876], [7.244, 10.468, 6.272], [8.555, 5.945, 5.503], [9.135, 7.288, 6.222], [3.475, 3.198, 11.914], [5.002, 2.238, 8.967], [8.223, 7.359, 7.581], [0.26, 7.228, 6.4], [1.817, 6.752, 6.435], [8.934, 8.699, 5.42], [1.041, 0.559, 10.925], [-0.063, 1.875, 22.95], [5.716, 5.206, 19.473], [2.532, 3.625, 21.865], [0.213, 5.673, 16.432], [7.78, 7.125, 21.842], [2.466, 3.494, 19.806], [1.415, 5.374, 21.57], [6.746, 8.993, 18.155], [6.66, 5.376, 21.557], [-0.129, 0.965, 19.742], [3.903, 3.629, 23.339], [6.345, 10.619, 23.375], [5.197, 1.873, 22.961], [8.382, 10.66, 19.727], [2.533, 7.127, 21.862], [4.045, 4.068, 16.395], [7.778, 10.625, 21.841], [1.089, 3.623, 23.386], [8.771, 9.541, 16.649], [0.012, 9.619, 18.984], [5.303, 3.219, 19.338], [5.197, 5.375, 22.959], [9.147, 3.625, 23.317], [-0.059, 5.372, 22.952], [2.194, 10.822, 19.668], [5.073, 5.629, 15.589], [7.8, 3.931, 19.718], [3.942, 1.881, 21.38], [3.942, 8.875, 21.378], [6.346, 7.125, 23.373], [1.088, 7.125, 23.379], [1.473, 9.414, 16.771], [6.661, 8.874, 21.554], [9.189, 1.878, 21.36], [3.423, 2.334, 17.361], [6.858, 5.653, 17.911], [9.19, 8.879, 21.362], [0.289, 5.065, 18.564], [6.02, 3.23, 16.101], [5.199, 8.872, 22.957], [7.06, 5.436, 15.923], [6.345, 3.626, 23.375], [-0.059, 8.876, 22.95], [2.153, 7.174, 19.641], [2.53, 10.628, 21.862], [3.901, 10.628, 23.334], [9.224, 9.242, 14.056], [1.086, 10.626, 23.383], [1.921, 8.999, 18.716], [5.367, 7.068, 19.991], [3.856, 1.923, 19.251], [3.783, 8.775, 18.026], [9.148, 7.126, 23.316], [3.901, 7.127, 23.338], [0.558, 7.289, 15.247], [5.226, 8.911, 19.352], [8.185, 7.096, 19.734], [2.234, 5.268, 18.944], [-0.307, 1.934, 18.197], [8.838, 5.389, 18.887], [7.778, 3.626, 21.842], [8.63, 8.79, 18.711], [1.414, 1.877, 21.567], [9.19, 5.373, 21.364], [4.119, 5.232, 18.212], [1.416, 8.879, 21.569], [3.94, 5.38, 21.379], [-0.585, 7.339, 17.641], [9.145, 10.631, 23.316], [6.661, 1.874, 21.564], [5.884, 9.333, 14.325], [9.091, 0.434, 13.091], [8.916, 4.834, 16.841], [5.146, 10.937, 19.373], [7.608, 0.932, 14.465], [0.252, 7.133, 12.755], [2.131, 5.122, 16.806], [6.862, 2.554, 14.645], [3.821, 2.411, 13.484], [3.71, 7.816, 15.452], [-0.14, 8.651, 16.26], [1.313, 2.148, 10.931], [3.092, 3.245, 14.847], [9.974, 2.19, 13.898], [7.549, 7.19, 15.343], [7.189, 1.776, 18.152], [1.295, 1.627, 16.078], [7.655, 9.059, 15.129], [0.114, 4.671, 14.655], [3.914, 0.565, 13.761]]}, "run_times": ["melt and quench of 2 cells with the learned potential PET-MAD, 64 runs (162 atoms): 2,363 to 5,085 s each on 4 vCPUs (AMD EPYC, Intel Xeon).", "r²SCAN relaxation, 128 runs (162 atoms): 105 to 721 s each on 16 vCPUs (AMD EPYC, Intel Xeon).", "HSE06 single point, 4 runs (162 atoms): 420 to 1,134 s each on 16 vCPUs (AMD EPYC, Intel Xeon)."]}